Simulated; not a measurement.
{"formula": "Cs3ZnH5", "space_group": "I4/mcm", "property": "point defect", "of": {"defect": "interstitial Cu"}, "method": {"name": "HSE06 supercell at one k-point, with the atoms held where r²SCAN left them after a search in PBEsol, and corrected for its size", "program": "VASP 6.6.1, with our DFT code for the band gap and the permittivities, and pydefect 0.10.1 for the correction", "known_error": "Twelve levels of V to Ni in five semiconductors, none an oxide or halide, lay 0.2 eV too near the valence band on average and up to 0.75."}, "notes": ["Charges from +3 to −1 were calculated, in a supercell of 72 atoms whose images lie 11.7 Å apart. There, at one mean-value k-point, away from Γ, VASP relaxed 14 defect structures with PBEsol, and then, with r²SCAN, the best at each charge that the defect held. A relaxation stops, often at its first step in the second functional, once it is predicted to gain under 4 meV more in the first or 8 meV in the second, and that gain is counted. One that runs out of steps may have up to 50 meV left. The size correction (after Kumagai and Oba) uses a static permittivity of 8.0 to 8.6 by axis.", "Where Cu has a partly filled d or f shell, its levels are less sure, since its structures and spins come from semilocal functionals, and a hybrid too can misplace such a shell.", "Each charge's spin was chosen at a k-point that splits degenerate levels, and in PBEsol unless another came close there, so a higher one may be the true one. Only its likeliest places were calculated, so a lower one may have been missed. Only the nearest neighbours are listed, so longer bonds may be left out.", "The remaining notes are on the crystal's structure and ground state.", "The gap in r²SCAN is typically 20 to 30% too narrow, by our tests."], "caution": "Some of these results are doubtful; see the notes after them.", "structure": {"cell": {"a": 8.246, "c": 12.206}, "sites": [["Cs", "4a", 0, 0, 0.25], ["Cs", "8h", 0.1781, 0.6781, 0], ["Zn", "4b", 0, 0.5, 0.25], ["H", "4c", 0, 0, 0], ["H", "16l", 0.1149, 0.6149, 0.3297]], "relaxed_in": "r²SCAN", "starting_structure": "a calculated one from the Materials Project"}, "values": {"host_band_gap_eV": 3.71, "stable_charges": [1, 0, -1], "transition_levels": [{"charges": "+1/0", "above_valence_band_eV": 2.98, "below_conduction_band_eV": 0.73}, {"charges": "0/-1", "above_valence_band_eV": 3.3, "below_conduction_band_eV": 0.41}]}, "ground_state": {"method": "r²SCAN", "program": "our DFT code", "energy_above_hull_meV_per_atom": 0, "magnetic_order": "none"}, "notes_on_the_results": {"notes": ["VASP then ran HSE06 on three of the defect's structures and on the perfect cell, with the atoms held. Those are the states that were stable in r²SCAN or might become so, with any other spin that lay lowest in PBEsol but that neither of the two could hold, and the hybrid hasn't tested any other charge. The valence-band top is the perfect cell's highest level, moved by r²SCAN's step from its k-point to the true top, and the gap of 3.7 eV is HSE06's by our DFT code.", "As the Fermi level rises through the gap, the defect's charge goes from +1 to 0, then −1. (+1/0) lies 2.98 eV above the valence-band top and 0.73 eV below the conduction-band bottom. (0/−1) lies 3.30 eV above the valence-band top and 0.41 eV below the conduction-band bottom.", "Counting from the valence-band top, the study from r²SCAN's energies, in the same gap, has (+1/0) at 2.86 eV; (0/−1) at 3.20 eV.", "At a charge of +1, it has 3 H at 1.57 to 1.74 Å, and one H atom has moved 1.3 Å towards it. At a charge of 0, with one unpaired electron and 50% of the atoms' spin on one Zn, it has 3 H at 1.55 to 1.64 Å, and 2 H atoms have moved 1.1 to 1.4 Å off their sites. At a charge of −1, it has 1 H at 1.80 Å, and one Cs atom has moved 0.8 Å away from it.", "HSE06 often makes so wide a gap too narrow, by a few tenths of an eV or, in the widest, by over 2 eV, so levels may lie further from one edge or both than is given, and one just inside the true gap may be missed."]}, "run_times": {"this_property": ["Our DFT code, r²SCAN single point (18 atoms, 3×3×3 k-mesh): 7 s on 4 vCPUs (AMD EPYC).", "Our DFT code, HSE06 single point (18 atoms, 16 k-points): 36 s on 16 vCPUs (AMD EPYC).", "Our DFT code, r²SCAN single point with band energies (18 atoms, 75 k-points, bands at 4 k-points): 10 s on 4 vCPUs (AMD EPYC).", "Our DFT code, r²SCAN DFPT Γ-point phonons, permittivity and Born charges with their ground state (18 atoms, 3×3×3 k-mesh, further k-points of its own for the field's response): 28 s on 16 vCPUs (AMD EPYC).", "pydefect, finite-size charge corrections, 18 runs: 2 to 3 s each on 4 vCPUs (AMD EPYC), summing to 42 s.", "Its runs, timed or not, include those on the perfect crystal, and the semilocal search for the defect's structures."]}}